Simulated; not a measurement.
{"formula": "CaFeGe2O6", "space_group": "C2/c", "property": "surface energy and band edges", "of": {"face": "(0 0 1)", "termination": "O, with 2 O at 0.65 Å beneath it as cut"}, "method": {"name": "r²SCAN+U (U = 2.5 eV on Fe) on a slab", "program": "dft"}, "notes": ["The cut breaks 8.7 Ca–O (2.35 to 2.75 Å), 4.3 Fe–O (2.16 Å) and 4.3 Ge–O (1.80 Å) bonds per nm², for the two new faces together.", "In the slab, the orbitals that have a U started from the crystal's own filling. The free atoms were slightly shaken. The outer ions' other fillings weren't searched, and one may lie lower.", "The slab is bare and stoichiometric. A learned potential (PET-OMat) chose its cut and starting positions, from which r²SCAN+U relaxed it.", "The remaining notes are on the crystal's structure and ground state.", "In our tests on oxides, the gap in r²SCAN with a U missed measured ones by 0.5 eV on average, and was about as often too wide as too narrow.", "r²SCAN+U can choose the wrong magnetic order, or give one to a crystal that really has none."], "caution": "Some of these results are doubtful; see the notes after them.", "structure": {"cell": {"a": 10.187, "b": 9.056, "c": 5.434, "beta": 103.83}, "sites": [["Ca", "4e", 0, 0.1948, 0.25], ["Fe", "4e", 0, 0.588, 0.25], ["Ge", "8f", 0.2139, 0.0985, 0.7714], ["O", "8f", 0.1117, 0.4053, 0.142], ["O", "8f", 0.1323, 0.258, 0.652], ["O", "8f", 0.1427, 0.0332, 0.0233]], "relaxed_in": "r²SCAN+U (U = 2.5 eV on Fe)", "starting_structure": "a calculated one from the Materials Project", "slab": {"atoms": 80, "thickness_A": 10.6, "surface_cell": {"a": 9.06, "b": 10.19, "gamma": 90.0}}}, "values": {"surface_energy_J_per_m2": null, "ionisation_energy_eV": null, "electron_affinity_eV": null}, "ground_state": {"method": "r²SCAN+U", "program": "dft", "energy_above_hull_meV_per_atom": 6, "magnetic_order": "antiferromagnetic"}, "notes_on_the_results": {"notes": ["Those differ slightly, which adds to the error of any difference between the runs, and can by itself fail a check.", "The slab, or the cell that it's set against, may not have kept the crystal's state of spins and orbitals. So its figures are unreliable, and none is given as a value."], "on_the_method": {"known_error": "None applies, since it gives no value."}}, "run_times": {"this_property": ["The learned potential PET-OMat, first guess at the structure, which DFT may not use (40 atoms): 12 s on 4 vCPUs (AMD EPYC).", "The learned potential PET-OMat, screening and relaxations of candidate slabs, 4 runs: from 2.1 min (at most 96 atoms, 1 face) to 26 min (at most 200 atoms, 11 faces) on 16 vCPUs (AMD EPYC), summing to 38 min.", "r²SCAN+U relaxation in a fixed cell, 7 runs (spin-polarised): from 1.8 min (40 atoms, 24 k-points, 7 steps) to 6.8 min (120 atoms, 6 k-points, cell with vacuum, 6 steps) on 16 vCPUs (AMD EPYC), summing to 29 min.", "r²SCAN+U single point, 9 runs (spin-polarised): from 16 s (40 atoms, 32 k-points) to 3.4 min (120 atoms, 8 k-points, cell with vacuum) on 16 vCPUs (AMD EPYC), summing to 11 min.", "r²SCAN+U relaxation in a fixed cell, with its SCF unconverged (80 atoms, 6 k-points, spin-polarised, cell with vacuum): 24 min on 16 vCPUs (AMD EPYC).", "r²SCAN+U relaxation in a fixed cell (80 atoms, 6 k-points, spin-polarised, cell with vacuum, 11 steps): 1.9 h on 32 vCPUs (AMD EPYC).", "r²SCAN+U single point with band energies, 2 runs (spin-polarised): 14 s (40 atoms, 16 k-points, bands at 1 k-point) and 6.7 min (120 atoms, 8 k-points, bands at 22 k-points, cell with vacuum) on 16 vCPUs (AMD EPYC).", "HSE06 single point with band energies, 2 runs (40 atoms, 16 k-points, bands at 1 k-point, spin-polarised): 45 to 61 s each on 32 vCPUs (AMD EPYC).", "PBEsol+U single point, 2 runs (40 atoms, 6 k-points, spin-polarised): 15 to 16 s each on 4 vCPUs (AMD EPYC).", "PBEsol+U search for the lowest filling of the orbitals (40 atoms, 6 k-points, spin-polarised, light settings): 2.0 min on 4 vCPUs (AMD EPYC).", "HSE06 single point (80 atoms, 6 k-points, spin-polarised, cell with vacuum): 3.9 h on 32 vCPUs (AMD EPYC).", "Together these used 215 vCPU-hours.", "These runs were for 4 cuts of its faces together."]}}